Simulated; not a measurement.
{"formula": "BiSbTe3", "space_group": "P2/m", "property": "a dopant's or impurity's charge states, levels and formation energy", "of": {"defect": "interstitial W"}, "series": ["Guests between the atoms in BiSbTe3 (P2/m)", "W between the atoms in different crystals"], "results": {"r²SCAN+rVV10": {"method": {"name": "r²SCAN+rVV10 supercell at one k-point, searched from several starting structures in PBEsol, corrected for its size, and set against HSE06's band edges, with the energies of the states that are stable or nearly so from a larger supercell of 100 atoms at four k-points", "program": "VASP 6.6.1 for the supercells and the alignment of the band edges, and our DFT code for the host's permittivities, gap in HSE06 and competing phases, with our own scripts for the search, the relaxations and the size correction", "known_error": "As it's run here, against 10 measured levels of interstitials (all in Si or Ge), this method was 0.08 eV off on average, or 7% of the gap (18% at worst), where guessing mid-gap is 27% off. Any that it didn't find in the gap (2) count as at its edge. That passed our mark. As it's run here, against 33 measured levels of 4d and 5d metals on a site (21 in Si or Ge), this method was 0.18 eV off on average, or 14% of the gap (35% at worst), and mostly too high, where guessing mid-gap is 26% off. Any that it didn't find in the gap (5) count as at its edge. That passed our mark. For impurities of all sorts it missed our pass mark in Ge, since it lacked over a fifth of the levels and it often mistook the change from one guest to another: 29 levels were 24% of the gap off on average, and mostly too high. The tests of the method as it's run here weren't blind: the calculation, and our rules for which values count, were refined after results on those cases had been seen, though nothing was fitted to them. Formation energies were checked only for 8 interstitial 3d metals in Si, and were 0.43 eV (16%) from measured ones on average, and mostly too low.", "formation_energies": "They are VASP's, all lowered by 0.08 eV, which is our DFT code's difference from it on single points at a charge of +2, each with its own elements. That is because VASP's PAW files here are lighter."}, "values": {"host_band_gap_in_HSE06_eV": 0.6, "stable_charges": [3, 2, 0], "further_charges_may_be_stable": true, "transition_levels": [{"charges": "+3/+2", "above_valence_band_eV": 0.27, "below_conduction_band_eV": 0.34}, {"charges": "+2/0", "above_valence_band_eV": 0.39}], "formation_energy_with_fermi_level_at_valence_band_top_eV": {"+6": 2.37, "+5": 2.48, "+4": 2.13, "+3": 2.02, "+2": 2.29, "+1": 2.78, "0": 3.07}, "formation_energy_with_fermi_level_in_mid_gap_eV": 2.9, "growth_for_these_energies": {"favours_the_defect": "most", "chemical_potentials_from_elements_at_0_K_eV": {"W": 0.0}, "in_equilibrium_with": ["elemental W"]}, "unpaired_electrons": {"+3": 3, "+2": 2, "0": 0}, "capture_of_a_carrier": {"check_of_the_relaxation_energy": {"method": "r²SCAN+rVV10 in VASP, on its own structures, corrected for each cell's size", "in_the_first_supercell_at_one_k_point_eV": 0.14, "in_100_atoms_with_four_k_points_eV": 0.31}, "doubt": "In r²SCAN+rVV10 a larger supercell with four k-points makes the relaxation energy 121% higher. Neither cell's value is known to be right. This capture's own is the first cell's, so it and the distance, Huang–Rhys factor, barrier and emission that go with it can't be trusted. The zero-phonon line doesn't depend on it.", "charge_before": 1, "captures": "electron", "zero_phonon_line_eV": 0.32, "relaxation_energy_eV": 0.14, "mean_phonon_energy_meV": null, "huang_rhys_factor": null, "classical_barrier_to_nonradiative_capture_eV": null, "emission_peak_if_radiative_eV": null, "emission_width_at_300_K_eV": null}}, "bader_charges": {"method": "Bader's partition of r²SCAN+rVV10's density in our DFT code, on VASP's structures and spins, in units of e. They are usually much smaller than formal charges.", "by_the_cell's_charge": {"+3": {"guest": 0.85, "nearest_neighbours": [{"element": "Sb", "count": 1, "mean_charge": 0.57, "in_the_perfect_crystal": 0.6}, {"element": "Te", "count": 6, "mean_charge": -0.4, "in_the_perfect_crystal": -0.38}]}, "+2": {"guest": 0.79, "nearest_neighbours": [{"element": "Sb", "count": 1, "mean_charge": 0.41, "in_the_perfect_crystal": 0.6}, {"element": "Te", "count": 6, "mean_charge": -0.4, "in_the_perfect_crystal": -0.38}]}, "0": {"guest": 0.52, "nearest_neighbours": [{"element": "Bi", "count": 1, "mean_charge": 0.55, "in_the_perfect_crystal": 0.77}, {"element": "Sb", "count": 2, "mean_charge": 0.37, "in_the_perfect_crystal": 0.6}, {"element": "Te", "count": 4, "mean_charge": -0.5, "in_the_perfect_crystal": -0.54}]}}}, "second_code": {"method": "Our DFT code repeated the stable states in r²SCAN+rVV10 as single points on VASP's structures and spins, with its own PAW files and its own energies of the elements. It then searched each for a lower electronic state, with the spin free and the atoms held. The structures, the band edges, any change in a larger supercell and any hydrogen-like estimate are taken from the first calculation, so those aren't checked.", "levels_above_valence_band": {"(+3/+2)": {"VASP_eV": 0.27, "dft_eV": 0.27, "difference_as_percent_of_the_gap": 0.5}, "(+2/0)": {"VASP_eV": 0.39, "difference_as_percent_of_the_gap": 4.5}}, "formation_energy_from_the_elements_in_mid_gap": {"VASP_eV": 2.97, "dft_eV": 2.9, "difference_as_percent": -2.6}, "search_by_charge": {"+3": "It found no state more than 0.05 eV lower.", "+2": "It found no state more than 0.05 eV lower.", "0": "It found no state more than 0.05 eV lower."}}}, "HSE06": {"method": {"name": "HSE06 supercell at one k-point, with the atoms relaxed from where r²SCAN+rVV10 left them after a search in PBEsol, and corrected for its size, with r²SCAN+rVV10's changes of energy in a larger supercell of 100 atoms at four k-points", "program": "Our DFT code, after the semilocal runs in VASP 6.6.1, with our own scripts for the search, the relaxations and the size correction", "known_error": "As it's run here, against 9 measured levels of interstitials (all in Si or Ge), this method was 0.13 eV off on average, or 12% of the gap (28% at worst), where guessing mid-gap is 26% off. Any that it didn't find in the gap (2) count as at its edge. That missed our pass mark, since it lacked over a fifth of the levels. It gave no value for 1 more. As it's run here, against 33 measured levels of 4d and 5d metals on a site (21 in Si or Ge), this method was 0.12 eV off on average, or 10% of the gap (32% at worst), and mostly too high, where guessing mid-gap is 26% off. Any that it didn't find in the gap (6) count as at its edge. That passed our mark. For impurities of all sorts it missed our pass mark in Ge, since it lacked over a fifth of the levels and it often mistook the change from one guest to another: 30 levels were 24% of the gap off on average, and mostly too high. The tests of the method as it's run here weren't blind: the calculation, and our rules for which values count, were refined after results on those cases had been seen, though nothing was fitted to them."}, "values": {"host_band_gap_eV": 0.63, "stable_charges": [3, 2, 0], "further_charges_may_be_stable": true, "transition_levels": [{"charges": "+3/+2", "above_valence_band_eV": 0.4, "below_conduction_band_eV": 0.24}, {"charges": "+2/0", "above_valence_band_eV": 0.46, "below_conduction_band_eV": 0.18}]}}, "DD-RSH-CAM": {"method": {"name": "DD-RSH-CAM supercell at one k-point, with the atoms relaxed from where r²SCAN+rVV10 left them after a search in PBEsol, and corrected for its size, with r²SCAN+rVV10's changes of energy in a larger supercell of 100 atoms at four k-points", "program": "Our DFT code, after the semilocal runs in VASP 6.6.1, with our own scripts for the search, the relaxations and the size correction", "known_error": "As it's run here, against 9 measured levels of interstitials (all in Si or Ge), this method was 0.23 eV off on average, or 20% of the gap (54% at worst), and mostly too high, where guessing mid-gap is 26% off. Any that it didn't find in the gap (2) count as at its edge. That missed our pass mark, since it lacked over a fifth of the levels. It gave no value for 1 more. As it's run here, against 31 measured levels of 4d and 5d metals on a site (21 in Si or Ge), this method was 0.17 eV off on average, or 13% of the gap (32% at worst), and mostly too high, where guessing mid-gap is 25% off. Any that it didn't find in the gap (6) count as at its edge. That passed our mark. It gave no value for 2 more. For impurities of all sorts it missed our pass mark in Ge, since it lacked over a fifth of the levels and it often mistook the change from one guest to another: 30 levels were 23% of the gap off on average, and mostly too high. The tests of the method as it's run here weren't blind: the calculation, and our rules for which values count, were refined after results on those cases had been seen, though nothing was fitted to them."}, "values": {"host_band_gap_eV": 0.47, "stable_charges": [3, 2, 0], "further_charges_may_be_stable": true, "transition_levels": [{"charges": "+3/+2", "above_valence_band_eV": 0.33, "below_conduction_band_eV": 0.14}, {"charges": "+2/0", "above_valence_band_eV": 0.38, "below_conduction_band_eV": 0.09}]}}}, "formation_energy_from_the_elements_in_mid_gap": {"about": "The guest comes from its element at 0 K, and any atom that it replaces returns to its own, so no compound limits their chemical potentials. The Fermi level is in the middle of HSE06's gap, and each method has its own lowest charge there. The elements have r²SCAN's structures and magnetic orders in each method, but for weak moments and moves worth under 0.05 eV, and any change that r²SCAN found in a larger supercell is added in each. Unless it's noted otherwise, the r²SCAN and rev-vdW-DF2 values are VASP's, shifted by our DFT code's difference from it on single points in r²SCAN. The HSE06 value comes from the same code and supercells as its levels, with no dispersion forces. The rev-vdW-DF2 value comes from single points in VASP on r²SCAN's structures and spins, at each charge within 0.5 eV of the lowest in r²SCAN. HSE06's and rev-vdW-DF2's formation energies haven't been checked against measurements. The charge in mid-gap is +2 in r²SCAN+rVV10, +3 in HSE06, 0 in rev-vdW-DF2. HSE06's value rests on elemental W, and a hybrid is poorly suited to a metal with partly filled d bands.", "r²SCAN+rVV10": {"program": "VASP, shifted towards our DFT code", "charge": 2, "energy_eV": 2.9}, "HSE06": {"program": "our DFT code", "charge": 3, "energy_eV": 2.61, "by_charge_with_fermi_level_at_valence_band_top_eV": {"+3": 1.66, "+2": 2.06, "0": 2.97}}, "rev-vdW-DF2": {"program": "VASP, shifted towards our DFT code", "charge": 0, "energy_eV": 2.99}, "agreement": {"on_the_sign": "they agree", "spread_eV": 0.38, "spread_as_percent_of_the_mean_size": 13}}, "explaining_quantities": {"about": "These are for the first supercell, and the charges that came out stable, except those whose energy is only an estimate. Each functional relaxes from the last one's structure, and stops once it's predicted to gain under 8 meV more (16 in r²SCAN, after its first step), so distances may be a few hundredths of an Å off its own minimum, or still the last one's. One k-point can split bonds that should be equal, by as much as 6% for a soft centre in a narrow gap, and so a splitting of that size doesn't show a real distortion. A guest's move off its site may be false too. Orbitals are Kohn–Sham ones at the supercell's one k-point, which misses the band edges, and count from that functional's own valence-band top with no correction for the cell's charge, so they aren't transition levels. The nearest atoms needn't all be bonded.", "host_band_edges_on_r²SCAN+rVV10's_structure_with_the_mean_potentials_aligned": {"r²SCAN+rVV10": {"valence_band_top_eV": 0.0, "conduction_band_bottom_eV": 0.44}, "HSE06": {"valence_band_top_eV": -0.16, "conduction_band_bottom_eV": 0.44}}, "host_static_permittivity_in_r²SCAN_principal_values": [27.1, 157.0, 159.9], "r²SCAN+rVV10": {"moments_and_shares": "within VASP's atomic spheres", "by_charge": {"+3": {"nearest_atoms_Å": {"Te": [2.78, 2.79, 2.81, 2.82, 2.9, 2.9], "Sb": [3.05]}, "largest_move_of_a_host_atom_Å": 0.26, "the_cell's_moment_μB": 3, "moment_on_the_guest_μB": 2.08, "highest_filled_orbital": {"eV": -0.17, "percent_on_the_guest": 16}, "lowest_empty_orbital": {"eV": 0.38, "percent_on_the_guest": 33}}, "+2": {"nearest_atoms_Å": {"Sb": [2.75], "Te": [2.8, 2.81, 2.82, 2.84, 2.94, 2.94]}, "largest_move_of_a_host_atom_Å": 0.33, "the_cell's_moment_μB": 2, "moment_on_the_guest_μB": 1.5, "highest_filled_orbital": {"eV": -0.14, "percent_on_the_guest": 19}, "lowest_empty_orbital": {"eV": 0.45, "percent_on_the_guest": 30}}, "0": {"nearest_atoms_Å": {"Te": [2.44, 2.9, 2.92, 2.93], "Sb": [2.73, 2.75], "Bi": [2.85]}, "largest_move_of_a_host_atom_Å": 0.59, "the_cell's_moment_μB": 0, "highest_filled_orbital": {"eV": -0.03, "percent_on_the_guest": 19}, "lowest_empty_orbital": {"eV": 0.65, "percent_on_the_guest": 24}}}}, "HSE06": {"moments_and_shares": "Hirshfeld's and Voronoi's, in our DFT code", "by_charge": {"+3": {"nearest_atoms_Å": {"Te": [2.79, 2.8, 2.81, 2.82, 2.83, 2.84], "Sb": [3.31, 3.47]}, "largest_move_of_a_host_atom_Å": 0.24, "the_cell's_moment_μB": 3, "moment_on_the_guest_μB": 2.19, "highest_filled_orbital": {"eV": -0.15, "percent_on_the_guest": 10}, "lowest_empty_orbital": {"eV": 0.91, "percent_on_the_guest": 4}}, "+2": {"nearest_atoms_Å": {"Sb": [2.74], "Te": [2.8, 2.81, 2.81, 2.81, 2.89, 2.91]}, "largest_move_of_a_host_atom_Å": 0.38, "the_cell's_moment_μB": 2, "moment_on_the_guest_μB": 1.53, "highest_filled_orbital": {"eV": -0.13, "percent_on_the_guest": 8}, "lowest_empty_orbital": {"eV": 0.81, "percent_on_the_guest": 14}}, "0": {"nearest_atoms_Å": {"Te": [2.44, 2.88, 2.9, 2.91], "Sb": [2.73, 2.75], "Bi": [2.85]}, "largest_move_of_a_host_atom_Å": 0.64, "the_cell's_moment_μB": 0, "highest_filled_orbital": {"eV": -0.02, "percent_on_the_guest": 10}, "lowest_empty_orbital": {"eV": 0.97, "percent_on_the_guest": 7}}}}, "DD-RSH-CAM": {"moments_and_shares": "Hirshfeld's and Voronoi's, in our DFT code", "by_charge": {"+3": {"nearest_atoms_Å": {"Te": [2.79, 2.8, 2.82, 2.82, 2.82, 2.85], "Sb": [3.39, 3.45]}, "the_cell's_moment_μB": 3, "moment_on_the_guest_μB": 2.23, "highest_filled_orbital": {"eV": -0.19, "percent_on_the_guest": 7}, "lowest_empty_orbital": {"eV": 0.71, "percent_on_the_guest": 6}}, "+2": {"nearest_atoms_Å": {"Sb": [2.76], "Te": [2.8, 2.81, 2.81, 2.81, 2.9, 2.91]}, "largest_move_of_a_host_atom_Å": 0.36, "the_cell's_moment_μB": 2, "moment_on_the_guest_μB": 1.55, "highest_filled_orbital": {"eV": -0.17, "percent_on_the_guest": 6}, "lowest_empty_orbital": {"eV": 0.62, "percent_on_the_guest": 16}}, "0": {"nearest_atoms_Å": {"Te": [2.45, 2.88, 2.9, 2.91], "Sb": [2.73, 2.75], "Bi": [2.86]}, "largest_move_of_a_host_atom_Å": 0.6, "the_cell's_moment_μB": 0, "highest_filled_orbital": {"eV": -0.04, "percent_on_the_guest": 11}, "lowest_empty_orbital": {"eV": 0.77, "percent_on_the_guest": 11}}}}}, "structure": {"host": {"relaxed_in": "r²SCAN+rVV10", "relaxed_by": "our DFT code", "cell": {"a": 7.526, "b": 4.339, "c": 10.692, "beta": 103.61}, "sites": [["Bi", "2m", 0.3967, 0, 0.1951], ["Sb", "2n", 0.1013, 0.5, 0.8084], ["Te", "1a", 0, 0, 0], ["Te", "1e", 0.5, 0.5, 0], ["Te", "2m", 0.2064, 0, 0.646], ["Te", "2n", 0.2771, 0.5, 0.3604]], "starting_structure": "an ordered model of a disordered alloy, made by putting other elements into a structure from the Materials Project or the Crystallography Open Database and relaxing it with the learned potential PET-OMat"}, "defect_in_r²SCAN+rVV10": {"supercell_vectors_Å": [[-7.526, 8.678, 0.004], [5.016, 4.339, 10.388], [2.51, 8.678, -10.393]], "the_16_nearest_atoms_from_the_guest_by_charge_Å": {"+3": [["Te", 2.51, 0.03, -1.2], ["Te", -1.21, 2.16, -1.28], ["Te", -1.2, -2.19, -1.29], ["Te", 1.03, -1.96, 1.75], ["Te", 1.03, 2.06, 1.76], ["Te", -2.37, 0.01, 1.68], ["Sb", -0.02, 0.05, -3.05], ["Sb", -0.06, 0.07, 3.66], ["Te", 2.46, -4.35, -1.22], ["Te", 2.46, 4.39, -1.2], ["Sb", 0.08, -4.34, -2.95], ["Te", -5.14, 0.02, -1.21], ["Bi", -3.86, 2.1, -2.97], ["Bi", 3.76, -2.24, -3.03], ["Te", -2.54, -4.4, 1.6], ["Bi", 3.73, 2.3, -3.03]], "+2": [["Sb", -0.03, -0.24, 2.74], ["Te", -2.6, -0.08, 1.03], ["Te", 1.27, 2.33, 0.92], ["Te", 1.23, -2.29, 1.09], ["Te", -1.04, 1.92, -1.81], ["Te", 2.37, -0.02, -1.74], ["Te", -1.03, -2.06, -1.84], ["Sb", 0.04, -0.09, -3.74], ["Sb", -0.04, 4.22, 2.74], ["Te", -2.46, 4.31, 1.09], ["Te", -2.46, -4.39, 1.07], ["Bi", 3.79, 2.1, 2.79], ["Bi", -3.76, 2.18, 2.9], ["Te", 5.12, -0.05, 1.08], ["Bi", 3.85, -2.14, 2.85], ["Bi", -3.75, -2.31, 2.92]], "0": [["Te", 0.02, -0.1, 2.44], ["Sb", 1.38, -2.35, 0.09], ["Sb", 1.35, 2.38, 0.18], ["Bi", -2.84, 0.03, 0.26], ["Te", 2.3, 0.01, -1.77], ["Te", -1.22, 2.02, -1.72], ["Te", -1.22, -2.01, -1.75], ["Bi", -0.08, -0.02, -4.13], ["Te", 3.71, -2.16, 1.95], ["Te", 3.74, 2.19, 1.95], ["Te", 0.0, -4.37, 1.85], ["Te", 0.04, 4.38, 1.93], ["Bi", 4.9, 0.02, 0.19], ["Te", -3.92, -2.21, 1.99], ["Te", -3.9, 2.26, 2.02], ["Bi", -2.57, -4.25, 0.2]]}}}, "notes": {"on all the methods": ["Charges from +6 to 0 were calculated, in a supercell of 50 atoms whose images lie 11.5 Å apart. There, at one mean-value k-point, away from Γ, VASP relaxed 259 defect structures with PBEsol, and then, with r²SCAN+rVV10, the best at each charge that the defect held. A relaxation stops, often at its first step in the second functional, once it is predicted to gain under 4 meV more in the first or 8 meV in the second (16 after its first step), and that gain is counted. One that runs out of steps may have up to 50 meV left. The size correction (after Kumagai and Oba) uses a static permittivity of 27 to 160 by axis. Across a direct gap of only 0.47 eV that permittivity may be too large, and so the correction too small. It may also be unconverged. Of the structures in PBEsol, 168 began from random places, at charges of +6, +5, +4, +3, +2, +1 and 0, and one of these came to no usable end. An earlier best structure at each such charge was also relaxed further in PBEsol, towards a tolerance of 0.2 meV. Where PBEsol left other forms near the best there, the lowest few were relaxed in r²SCAN+rVV10 too. Last, four in PBEsol began from the best structure of a nearby charge. That stage, with its finds carried to nearby charges, lowered the first supercell's own state by 0.23 eV at +5, 0.43 eV at +4, 0.06 eV at +3 and 0.38 eV at +2. Since the first supercell's size can decide between close structures, three more of them, at charges of +3 and 0, were relaxed in r²SCAN+rVV10 in a larger one too. So was one that came of relaxing a winner's structure at a nearby charge in the first supercell, at a charge of +1. For the charge 0 such a structure lies 0.20 eV (33% of HSE06's gap) below the earlier choice there, and 0.03 eV below it in the first supercell. It takes that one's place in both cells. A structure that was replaced didn't go on to the hybrids, in which it could be the lower.", "Only its likeliest places and some random ones were calculated, so a lower one may have been missed.", "A guest that takes a host atom's site, and leaves that atom between the others, can count as this defect too, but the search often misses such forms. The values aren't compared with those of the two as separate defects, which may cost less.", "Only the nearest neighbours are listed, so longer bonds may be left out.", "Every value leaves out spin–orbit coupling, which in r²SCAN+rVV10 narrows the host's gap by 0.35 eV (78%). It is strong in the 5d shell of W, so any level or spin that involves that shell is less sure.", "The host was relaxed with its symmetry kept. On a coarser k-mesh that both codes took, VASP's gap with the supercell's PAW files differs from our DFT code's in HSE06 by −0.069 eV (−11.4%), and in DD-RSH-CAM by −0.055 eV (−11.9%). The conduction-band bottom is set by our DFT code's gap, so depths below it from VASP's cells would change by as much against VASP's own.", "DD-RSH-CAM's share of exact exchange comes from the electronic permittivity in r²SCAN, and wasn't made self-consistent. Fitted to the screening in the random-phase approximation on r²SCAN's bands, its inverse range is 1.17 Å⁻¹.", "Spin–orbit coupling closes the host's gap in r²SCAN, or nearly does, and may invert its bands, so that gap's change may understate how far the edges move.", "The search can still miss a lower structure. In 91 settled defects of a random sample, twelve further random starting structures at each charge that they held lowered the least energy at some Fermi level by over 0.1 eV in 11, in r²SCAN's first supercell. The median of those falls was 0.4 eV (17% of the gap), and the largest 1.9 eV. Counting unstable charges too, 27 of 424 states fell by over 0.1 eV. This record's search had one more round than was tested there, and how often that still misses a structure wasn't measured.", "At a charge of +5, +4, +3 and +2, the search's last stage replaced its earlier state, for a gain of under 0.5 eV. That earlier state could still be the lower in a larger supercell or a hybrid.", "To scale any error here, 0.1 eV is 17% of this crystal's gap in HSE06. The tests and other runs of ours that the methods' notes cite mostly used earlier builds of the programs."], "on r²SCAN+rVV10": ["Aligned by the mean electrostatic potential, HSE06's valence-band top lies 0.16 eV below r²SCAN+rVV10's, and its conduction-band bottom 0.01 eV above r²SCAN+rVV10's, whose gap is 0.44 eV with the supercell's settings. Unless it is said below, a deep level stays put while those edges move, so its depth changes by that edge's shift.", "With r²SCAN+rVV10, VASP also relaxed the states that are stable or nearly so in a larger supercell, of 100 atoms whose images lie 15.1 Å apart, and corrected them likewise. That changed their energies by +0.32 eV at +6, +0.52 eV at +5, +0.37 eV at +4, +0.11 eV at +3, +0.27 eV at +2, +0.33 eV at +1 and +0.20 eV at 0. In that cell they and the perfect crystal were last relaxed with four k-points in place of one, which by itself changed their energies by up to 0.05 eV, except that a state with a trapped or a widely spread carrier kept one, and takes that change from a state without it. The results include those changes, while the structures and the relaxation that follows a capture are the first cell's. Any other charge takes the change of the nearest one that was repeated, or of that one's earlier structure where the larger cell chose another. Counting from the valence-band top, and with the structures that the larger cell chose, the first cell alone gave (+4/+2) at 0.13 eV; (+2/0) at 0.42 eV. A still larger cell might move (+3/+2) and the formation energy by up to as much again, either way.", "The level (+2/0) takes more than one electron at once (negative U), and there the charge +1 lies 0.10 eV higher.", "At a charge of +3, with three unpaired electrons and 81% of the atoms' spin on one W, it has 6 Te at 2.78 to 2.90 Å and 1 Sb at 3.05 Å. At a charge of +2, with two unpaired electrons and 78% of the atoms' spin on one W, it has 1 Sb at 2.75 Å and 6 Te at 2.80 to 2.94 Å. At a charge of 0, it has 4 Te at 2.44 to 2.93 Å, 2 Sb at 2.74 Å and 1 Bi at 2.85 Å.", "At a charge of +6 it or the atoms near it can rearrange, but the best such structure that was found misses being stable by 0.34 eV where it comes nearest: it has 4 Te at 2.49 to 2.56 Å.", "At a charge of +1 the defect can capture an electron from the conduction-band bottom, which frees 0.32 eV. The atoms then rearrange, by 52.5 amu^½ Å in mass-weighted distance, and give 0.14 eV to phonons. Of that relaxation, 0.03 eV is the correction for the cell's size, mostly for the ions' polarisation beyond it. The motion and its forces are only those within the cell. An atom moves by 1.5 Å or more, even to the nearest copy of the final structure. Any error in HSE06's gap passes into these energies. This capture is at the level (+1/0), 0.29 eV above the valence-band top and 0.32 eV below the conduction-band bottom. That isn't among the levels above, since the state at a charge of +1 misses being stable by 0.10 eV where it comes nearest. In that state, with one unpaired electron and 75% of the atoms' spin on one W, it has 1 Sb at 2.67 Å and 6 Te at 2.75 to 2.98 Å. With the atoms held, the captured electron's level lies near its band as the supercell's own run has that, which needn't be at the edge from which these energies count. So it may be mixed with that band's states, which would weaken the forces, and the phonons' energy, the Huang–Rhys factor and any emission's width aren't settled. One pair of parabolas doesn't describe so long a move, so the phonons' energy, the Huang–Rhys factor and the barrier can't be trusted. This isn't the light of a transition within W's own d or f shells, which wasn't calculated. In our tests of an earlier version of this method in GaN, emission peaks were 0.15 to 0.9 eV too low, or 4 to 26% of its gap. In r²SCAN+rVV10 a larger supercell with four k-points makes the relaxation energy 121% higher. Neither cell's value is known to be right. This capture's own is the first cell's, so it and the distance, Huang–Rhys factor, barrier and emission that go with it can't be trusted. The zero-phonon line doesn't depend on it.", "Where W has a partly filled d or f shell, its levels are less sure, since r²SCAN misplaces such a shell. No run was made at a negative charge, since the search stops where PBEsol shows no level of the defect's own for more electrons, so such a state isn't ruled out. That near the valence-band top, and at so high a charge, (+3/+2) may not lie in the gap at all, given the error of the correction for the cell's size.", "At a charge of +5, where it isn't stable, the last carriers may be the band's own, which only so small a cell holds near the defect.", "The chemical potentials rest on energies at 0 K in r²SCAN+rVV10, by our DFT code, of the elements, the host and any competing phases, each relaxed within its symmetry and searched for lower magnetic states in small cells. Those phases were picked from lists of known and predicted crystals by earlier calculations and learned potentials' estimates, so one may have been missed. Unmeasured cells that seem to be only the host with a little of the guest weren't counted."], "on HSE06": ["Our DFT code then relaxed the perfect cell and eight of the defect's structures in HSE06, on the same lattice but without dispersion forces. The perfect cell's atoms moved by up to 0.05 Å, which gained 0.05 eV, and the defect's structures were given the same moves beforehand. The valence-band top and the gap of 0.63 eV are HSE06's by our DFT code for the crystal's own cell, whose atoms were relaxed likewise, but on a k-mesh and with its symmetry kept. That widened the gap by 0.03 eV.", "At each structure's end our DFT code searched for a lower electronic state, with the net spin free. The atoms were held in that search, so it can miss a state that is lower only once they have moved. For the states that count it found none more than 0.03 eV lower.", "With r²SCAN+rVV10, VASP also relaxed the states that are stable or nearly so in a larger supercell, of 100 atoms whose images lie 15.1 Å apart, and corrected them likewise. That changed their energies by +0.32 eV at +6, +0.52 eV at +5, +0.37 eV at +4, +0.11 eV at +3, +0.27 eV at +2, +0.33 eV at +1 and +0.20 eV at 0. In that cell they and the perfect crystal were last relaxed with four k-points in place of one, which by itself changed their energies by up to 0.05 eV, except that a state with a trapped or a widely spread carrier kept one, and takes that change from a state without it. HSE06 wasn't run in that cell, and its energies at those charges are given the same changes. A still larger cell might move a level by up to as much again, either way. Any other charge takes the change of the nearest one that was repeated, or of that one's earlier structure where the larger cell chose another.", "As the Fermi level rises through the gap, the defect's charge goes from +3 to +2, then 0. (+3/+2) lies 0.40 eV above the valence-band top and 0.24 eV below the conduction-band bottom. (+2/0) lies 0.46 eV above the valence-band top and 0.18 eV below the conduction-band bottom. It takes more than one electron at once (negative U), and there the charge +1 lies 0.14 eV higher. No negative state was found to be stable in the gap.", "Counting from the valence-band top, the study from r²SCAN+rVV10's energies, in HSE06's gap of 0.60 eV on r²SCAN's structure, has (+3/+2) at 0.27 eV; (+2/0) at 0.39 eV.", "At a charge of +3, with three unpaired electrons and 73% of the atoms' spin on one W, it has 6 Te at 2.79 to 2.84 Å and 1 Sb at 3.31 Å. At a charge of +2, with two unpaired electrons and 73% of the atoms' spin on one W, it has 1 Sb at 2.74 Å and 6 Te at 2.80 to 2.91 Å. At a charge of 0, it has 4 Te at 2.44 to 2.91 Å, 2 Sb at 2.74 Å and 1 Bi at 2.85 Å.", "At a charge of +6 it can rearrange, but the best such structure that was found misses being stable by 0.57 eV where it comes nearest: it has 4 Te at 2.50 to 2.55 Å.", "The defect's own relaxation in HSE06 gained 0.08 eV at +6, 0.06 eV at +5, 0.06 eV at +4, 0.11 eV at +3, 0.07 eV at +2, 0.06 eV at +1 and 0.05 eV at 0.", "The following capture's numbers are only for information, and aren't settled, since one of its two states isn't counted as stable. At a charge of +1 the defect can capture an electron from the conduction-band bottom, which frees 0.32 eV. The atoms then rearrange, by 52.4 amu^½ Å in mass-weighted distance, and give 0.21 eV to phonons, so the emission peaks at 0.11 eV. Of that relaxation, 0.04 eV is the correction for the cell's size, mostly for the ions' polarisation beyond it. The motion and its forces are only those within the cell. An atom moves by 1.5 Å or more, even to the nearest copy of the final structure. By the forces that set off that motion, the phonons' mean energy is 9 meV, and so the Huang–Rhys factor is 25. That makes the band 0.10 eV wide at half its height in the cold, and 0.25 eV at 300 K. The two states' parabolas cross 0.01 eV up, which is the classical barrier to capture without light. Any error in HSE06's gap passes into these energies. This capture is at the level (+1/0), 0.31 eV above the valence-band top and 0.32 eV below the conduction-band bottom. That isn't among the levels above, since the state at a charge of +1 misses being stable by 0.14 eV where it comes nearest. In that state, with one unpaired electron and 73% of the atoms' spin on one W, it has 1 Sb at 2.66 Å and 6 Te at 2.76 to 2.95 Å.", "Where W has a partly filled d or f shell, its levels are less sure, since its starting structures and spins come from semilocal functionals, and a hybrid too can misplace such a shell. No run was made at a negative charge, since the search stops where PBEsol shows no level of the defect's own for more electrons, so such a state isn't ruled out."], "on DD-RSH-CAM": ["Our DFT code then relaxed the perfect cell and eight of the defect's structures in DD-RSH-CAM, on the same lattice but without dispersion forces. The perfect cell's atoms moved by up to 0.02 Å, which gained 0.00 eV, and the defect's structures were given the same moves beforehand. The valence-band top and the gap of 0.47 eV are DD-RSH-CAM's by our DFT code for the crystal's own cell, whose atoms were relaxed likewise, but on a k-mesh and with its symmetry kept. That widened the gap by 0.01 eV. DD-RSH-CAM's share of exact exchange falls from 100% at short range to 3% at long range, which is the inverse of the crystal's electronic permittivity, and is half way between at 0.4 Å.", "At each structure's end our DFT code searched for a lower electronic state, with the net spin free. The atoms were held in that search, so it can miss a state that is lower only once they have moved. For the states that count it found none more than 0.03 eV lower.", "With r²SCAN+rVV10, VASP also relaxed the states that are stable or nearly so in a larger supercell, of 100 atoms whose images lie 15.1 Å apart, and corrected them likewise. That changed their energies by +0.32 eV at +6, +0.52 eV at +5, +0.37 eV at +4, +0.11 eV at +3, +0.27 eV at +2, +0.33 eV at +1 and +0.20 eV at 0. In that cell they and the perfect crystal were last relaxed with four k-points in place of one, which by itself changed their energies by up to 0.05 eV, except that a state with a trapped or a widely spread carrier kept one, and takes that change from a state without it. DD-RSH-CAM wasn't run in that cell, and its energies at those charges are given the same changes. A still larger cell might move a level by up to as much again, either way. Any other charge takes the change of the nearest one that was repeated, or of that one's earlier structure where the larger cell chose another.", "As the Fermi level rises through the gap, the defect's charge goes from +3 to +2, then 0. (+3/+2) lies 0.33 eV above the valence-band top and 0.14 eV below the conduction-band bottom. (+2/0) lies 0.38 eV above the valence-band top and 0.09 eV below the conduction-band bottom. It takes more than one electron at once, but there the charge +1 lies 0.07 eV higher, so near that a negative U isn't shown. No negative state was found to be stable in the gap.", "Counting from the valence-band top, the study from r²SCAN+rVV10's energies, in HSE06's gap of 0.6 eV, has (+3/+2) at 0.27 eV; (+2/0) at 0.39 eV. That puts (+3/+2) 0.34 eV and (+2/0) 0.21 eV below HSE06's conduction-band bottom.", "At a charge of +3, with three unpaired electrons and 74% of the atoms' spin on one W, it has 6 Te at 2.79 to 2.85 Å and 1 Sb at 3.39 Å. At a charge of +2, with two unpaired electrons and 73% of the atoms' spin on one W, it has 1 Sb at 2.76 Å and 6 Te at 2.80 to 2.91 Å. At a charge of 0, it has 4 Te at 2.45 to 2.91 Å, 2 Sb at 2.74 Å and 1 Bi at 2.86 Å.", "The defect's own relaxation in DD-RSH-CAM gained 0.02 eV at +6, 0.02 eV at +5, 0.02 eV at +4, 0.08 eV at +3, 0.02 eV at +2, 0.02 eV at +1 and 0.02 eV at 0.", "The following capture's numbers are only for information, and aren't settled, since one of its two states isn't counted as stable. At a charge of 0 the defect can capture a hole from the valence-band top, which frees 0.30 eV. The atoms then rearrange, by 52.7 amu^½ Å in mass-weighted distance, and give 0.42 eV to phonons, which is more than that, so it gives off no light. Of that relaxation, 0.05 eV is the correction for the cell's size, mostly for the ions' polarisation beyond it. The motion and its forces are only those within the cell. An atom moves by 1.5 Å or more, even to the nearest copy of the final structure. Any error in DD-RSH-CAM's gap passes into these energies. So this capture's relaxation probably includes a step from one well to another, which one pair of parabolas doesn't describe, and no phonon energy, Huang–Rhys factor, barrier or width is given. This capture is at the level (+1/0), 0.30 eV above the valence-band top and 0.17 eV below the conduction-band bottom. That isn't among the levels above, since the state at a charge of +1 misses being stable by 0.07 eV where it comes nearest. In that state, with one unpaired electron and 74% of the atoms' spin on one W, it has 1 Sb at 2.67 Å and 6 Te at 2.76 to 2.95 Å.", "Where W has a partly filled d or f shell, its levels are less sure, since its starting structures and spins come from semilocal functionals, and a hybrid too can misplace such a shell. No run was made at a negative charge, since the search stops where PBEsol shows no level of the defect's own for more electrons, so such a state isn't ruled out."]}, "run_times": ["HSE06 single point, with a search for lower states, in our DFT code, 2 runs (50 to 51 atoms): 155 to 821 s each on 8 vCPUs (AMD EPYC, Intel Xeon).", "HSE06 relaxation, with a search for lower states, in our DFT code, 9 runs (50 to 51 atoms): 300 to 964 s each on 8 vCPUs (AMD EPYC, Intel Xeon).", "HSE06 band edges of the host in our DFT code, 2 runs (10 atoms): 20 to 21 s each on 16 vCPUs (Intel Xeon).", "HSE06 relaxation of the host's own cell in our DFT code (10 atoms): 47 s on 8 vCPUs (AMD EPYC).", "DD-RSH-CAM single point, with a search for lower states, in our DFT code, 2 runs (50 to 51 atoms): 683 to 840 s each on 8 vCPUs (Intel Xeon).", "DD-RSH-CAM relaxation, with a search for lower states, in our DFT code, 9 runs (50 to 51 atoms): 478 to 1,144 s each on 8 vCPUs (AMD EPYC, Intel Xeon).", "DD-RSH-CAM band edges of the host in our DFT code, 2 runs (10 atoms): 20 to 38 s each on 16 vCPUs (AMD EPYC, Intel Xeon).", "DD-RSH-CAM relaxation of the host's own cell in our DFT code (10 atoms): 58 s on 8 vCPUs (AMD EPYC).", "HSE06 single point of a reference in our DFT code (1 atoms): 14 s on 8 vCPUs (AMD EPYC).", "r²SCAN+rVV10 single point, with a search for lower states, in our DFT code, 4 runs (50 to 51 atoms): 82 to 138 s each on 8 vCPUs (Intel Xeon).", "r²SCAN+rVV10 single point of a reference in our DFT code (1 atoms): 5 s on 8 vCPUs (Intel Xeon)."]}